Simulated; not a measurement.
{"formula": "BaAs2", "space_group": "Pc", "property": "point defect", "of": {"defect": "S on As's site", "site": ["As", "2a", 0.7189, 0.155, 0.2526]}, "method": {"name": "HSE06 supercell at one k-point, with the atoms held where r²SCAN+rVV10 left them after a search in PBEsol, and corrected for its size", "program": "VASP 6.6.1, with our DFT code for the band gap and the permittivities, and pydefect 0.10.1 for the correction", "known_error": "Twenty donors' levels were 0.13 eV from measured ones on average, but the eight deeper than 0.1 eV were 0.3 off and the worst 1.2."}, "notes": ["Only the nearest neighbours are listed, so longer bonds may be left out."], "caution": "Some of these results are doubtful; see the notes after them.", "values": {"host_band_gap_eV": 0.82, "stable_charges": [1, -1], "further_charges_may_be_stable": true, "transition_levels": [{"charges": "+1/-1", "above_valence_band_eV": 0.63, "below_conduction_band_eV": 0.19}]}, "structure": {"cell": {"a": 6.58, "b": 12.606, "c": 8.099, "beta": 127.96}, "sites": [["Ba", "2a", 0, 0.0771, 0], ["Ba", "2a", 0.2791, 0.2741, 0.5697], ["Ba", "2a", 0.5516, 0.4163, 0.2027], ["As", "2a", 0.1051, 0.4885, 0.2394], ["As", "2a", 0.4305, 0.0777, 0.9055], ["As", "2a", 0.5727, 0.1083, 0.4622], ["As", "2a", 0.7189, 0.155, 0.2526], ["As", "2a", 0.8529, 0.3439, 1.0026], ["As", "2a", 0.898, 0.3467, 0.7138]], "relaxed_in": "r²SCAN+rVV10", "starting_structure": "a measured one from the Crystallography Open Database"}, "ground_state": {"method": "r²SCAN+rVV10", "program": "our DFT code", "energy_above_hull_meV_per_atom": 0, "magnetic_order": "none"}, "notes_on_the_results": {"notes": ["Charges from +1 to −1 were calculated, in a supercell of 54 atoms whose images lie 10.4 Å apart. There, at one mean-value k-point, away from Γ, VASP relaxed 14 defect structures with PBEsol, and then, with r²SCAN+rVV10, the best at each charge that the defect held. A relaxation stops, often at its first step in the second functional, once it is predicted to gain under 4 meV more in the first or 8 meV in the second, and that gain is counted. One that runs out of steps may have up to 50 meV left. The size correction (after Kumagai and Oba) uses a static permittivity of 16 to 22 by axis. Of three sites it is on the one that is lowest at a charge of +1, by 0.08 and 0.19 eV in PBEsol. Its other charges were started only there, and on another site its levels may differ. Of the six sites that As has, only three were calculated.", "VASP then ran HSE06 on four of the defect's structures and on the perfect cell, with the atoms held. Those are the states that were stable in r²SCAN or might become so, and the hybrid hasn't tested any other charge. The valence-band top is the perfect cell's highest level, moved by r²SCAN's step from its k-point to the true top, and the gap of 0.8 eV is HSE06's by our DFT code.", "As the Fermi level rises through the gap, the defect's charge goes from +1 to −1. (+1/−1) lies 0.63 eV above the valence-band top and 0.19 eV below the conduction-band bottom. It takes more than one electron at once, but there the charge 0 lies 0.06 eV higher, so near that a negative U isn't shown.", "Counting from the valence-band top, the study from r²SCAN+rVV10's energies, in the same gap, has (+1/−1) at 0.55 eV.", "At a charge of +1, it has 2 As at 2.32 to 2.39 Å, where As had 2 As at 2.43 to 2.48 Å. At a charge of −1, it has 1 As at 2.30 Å, where As had 2 As at 2.43 to 2.48 Å (of which 1 As is now 3.49 Å away), and lies 0.8 Å off the site, and one Ba atom has moved 1.1 Å towards the defect's site.", "Not every starting structure settled in the search for a distortion that traps an electron at a charge of +1, so a lower state at a charge of 0 may have been missed.", "The remaining notes are on the crystal's structure and ground state.", "At its size, the gap in r²SCAN+rVV10 is typically 20 to 40% too narrow, by our tests, and can be under half the real one."]}, "run_times": {"this_property": ["Our DFT code, r²SCAN single point (18 atoms, 18 k-points): 29 s on 4 vCPUs (AMD EPYC).", "Our DFT code, r²SCAN single point (18 atoms, 80 k-points): 26 s on 16 vCPUs (AMD EPYC).", "Our DFT code, r²SCAN single point with band energies, 2 runs (18 atoms, 48 k-points): 47 s (bands at 21 k-points) and 56 s (bands at 108 k-points) on 16 vCPUs (AMD EPYC).", "Our DFT code, r²SCAN single point with band energies (18 atoms, 40 k-points, bands at 4 k-points): 43 s on 4 vCPUs (AMD EPYC).", "Our DFT code, HSE06 single point with band energies (18 atoms, 32 k-points, bands at 5 k-points): 5.3 min on 32 vCPUs (AMD EPYC).", "Our DFT code, r²SCAN DFPT Γ-point phonons, permittivity and Born charges with their ground state (18 atoms, 80 k-points, 196-point k-mesh for the density and further k-points of its own for the field's response): 11 min on 16 vCPUs (AMD EPYC).", "pydefect, finite-size charge corrections, 18 runs: 2 to 3 s each on 4 vCPUs, summing to 41 s.", "Its runs, timed or not, include those on the perfect crystal, and the semilocal search for the defect's structures."]}}